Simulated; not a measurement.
{"formula": "LaAuSn", "space_group": "F-43m", "property": "orbital make-up of the electronic states", "method": {"name": "r²SCAN, with Löwdin's projections of the states", "program": "our DFT code", "known_error": "In our tests on 61 crystals, our DFT code and VASP agreed within 0.05 eV on a centre and 1 point on a share nine times in ten, but another choice of orbitals often changes a share by 10 to 60% of itself, and typically moves a centre by 0.1 eV, or by 0.3 for an early metal's d and 0.7 for a metal's p."}, "notes": ["Our DFT code projects the states on free atoms' orbitals, made orthogonal by Löwdin's method, and our own script averages over energy, so counts and shares are approximate.", "A shell's centre is the mean energy of the middle 80% of its filled states, over all its element's atoms, and its marks are the means around their 10% and 90% points. Its count includes its share of the bonds, so a formally empty shell has one too.", "Energies are from the valence-band top, and states are counted down to −12 eV, or −17 for La 5d, Sn 5s and Sn 5p. A shell may have gaps between its marks, so its centre is a mean and needn't be a level. Weight in a distant band can pull a mark far out, and the centre too.", "The shares of the highest filled and the lowest empty state are means over any states that are degenerate with them. Those within 0.3 eV can differ, since a flatter band nearby can outweigh that state.", "The rest of the states lies in shells that aren't named, such as most elements' outer s, or in no orbital, as between the atoms. Most metals' empty p shells aren't projected on, so their neighbours' counts and shares take in part of that weight.", "The d shell of La is wide enough to take in part of the neighbours' states, so its weight in the filled states can be too high.", "The f shell of La is empty in the free atom, so its count is mixed in from other states, and its weight in the filled states depends much on the projection.", "r²SCAN puts the empty f levels of La too low, so their share of the lowest empty states can be too high.", "These states are calculated without spin–orbit coupling, which would split Au 5d and Sn 5p, and could mix or swap the make-up of the band edges.", "The remaining notes are on the crystal's structure and ground state.", "The ground state's two gaps alone don't show whether spin–orbit coupling has inverted the bands.", "In an intermetallic compound, boride, carbide or silicide of a transition metal, the gap in r²SCAN can be too wide as well as too narrow.", "With spin–orbit coupling a gap in r²SCAN is usually too narrow, unless the bands are inverted, so it needn't be nearer the real one than the gap without."], "values": {"filled_shells": {"La 5d": {"electrons_per_atom": 2.2, "centre_eV": -2.45, "lower_mark_eV": -6.3, "upper_mark_eV": -0.6}, "La 4f": {"electrons_per_atom": 0.2, "centre_eV": -2.42, "lower_mark_eV": -5.3, "upper_mark_eV": -0.6}, "Au 5d": {"electrons_per_atom": 9.5, "centre_eV": -4.95, "lower_mark_eV": -5.3, "upper_mark_eV": -4.2}, "Sn 5s": {"electrons_per_atom": 1.5, "centre_eV": -7.11, "lower_mark_eV": -8.1, "upper_mark_eV": -3.4}, "Sn 5p": {"electrons_per_atom": 2.9, "centre_eV": -1.87, "lower_mark_eV": -5.1, "upper_mark_eV": -0.7}}, "shares_within_0.3_eV_of_the_valence_band_top_percent": {"La 5d": 59, "Sn 5p": 27, "La 4f": 6, "Au 5d": 1, "the rest": 7}, "shares_within_0.3_eV_of_the_conduction_band_bottom_percent": {"La 5d": 48, "Sn 5p": 33, "Au 5d": 10, "La 4f": 4, "the rest": 6}, "shares_of_the_highest_filled_state_percent": {"La 5d": 69, "Sn 5p": 17, "La 4f": 6, "the rest": 8}, "shares_of_the_lowest_empty_state_percent": {"La 5d": 49, "Sn 5p": 31, "Au 5d": 12, "La 4f": 1, "the rest": 6}}, "structure": {"cell": {"a": 6.967}, "sites": [["La", "4a", 0, 0, 0], ["Au", "4c", 0.25, 0.25, 0.25], ["Sn", "4b", 0.5, 0.5, 0.5]], "relaxed_in": "r²SCAN", "starting_structure": "a calculated one from the Open Quantum Materials Database"}, "ground_state": {"method": "r²SCAN", "program": "our DFT code", "energy_above_hull_meV_per_atom": 0, "magnetic_order": "none"}, "run_times": {"this_property": ["Our DFT code, r²SCAN single point with density of states (3 atoms, 7×7×7 k-mesh, 14×14×14 k-mesh for the density of states): 13 s on 4 vCPUs (AMD EPYC)."]}}